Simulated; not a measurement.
{"material": "amorphous Zr₅₇Mg₂₉La₁₄ oxynitride with 50% N", "nominal_atomic_percent": {"La": 6.06, "Mg": 12.54, "N": 28.37, "O": 28.37, "Zr": 24.65}, "how_its_cells_were_made": "The learned potential PET-MAD-S 1.6 cooled 6 melts of about 99 atoms (starting temperature 3700 to 4100 K) at 82 to 260 K/ps, with its pressure corrected to DFT's, to 45% of their starting temperature, and then to 300 K in a few ps. VASP, in r²SCAN+rVV10 without spin, then relaxed each glass's atoms and volume at 0 K. Springs kept the hot anions from pairing. So fast a quench leaves more disorder than a real glass has, and the composition may really crystallise or unmix.", "cell": "Number 1 of 6. One cell's values scatter about the glass's.", "atoms_in_the_cell": {"La": 6, "Mg": 13, "N": 28, "O": 28, "Zr": 24}, "structure": {"method": "A learned potential's quench, last relaxed in r²SCAN+rVV10 by our DFT code.", "cubic_cell_side_angstrom": 10.99, "positions_angstrom": {"La": [[2.34, 0.77, 10.11], [7.88, 3.53, 0.35], [2.86, 0.52, 2.84], [9.38, 0.25, 0.52], [10.66, 5.61, 7.41], [8.68, 8.49, 2.68]], "Mg": [[1.69, 2.99, 7.58], [3.46, 2.93, 5.35], [3.97, 3.23, 1.12], [1.06, 6.13, 2.27], [8.55, 3.13, 7.02], [10.81, 3.8, 9.79], [3.35, 5.49, 4.03], [2.1, 8.41, 8.29], [7.8, 5.7, 8.89], [9.92, 6.53, 0.3], [5.48, 2.75, 3.4], [8.35, 6.72, 5.94], [6.12, 10.65, 3.21]], "N": [[1.52, 4.75, 8.74], [9.06, 8.51, 10.85], [0.82, 7.72, 9.88], [6.72, 2.16, 7.75], [9.87, 8.91, 4.64], [4.31, 6.26, 5.71], [1.96, 4.22, 5.95], [6.46, 9.68, 1.38], [3.38, 10.08, 0.66], [1.23, 10.33, 8.03], [10.49, 2.8, 7.97], [9.44, 3.32, 5.12], [1.04, 1.3, 5.91], [9.25, 10.83, 8.88], [4.8, 6.87, 3.2], [3.6, 7.09, 8.9], [3.56, 1.8, 7.66], [1.61, 9.78, 4.71], [6.73, 1.31, 4.32], [2.17, 2.17, 1.01], [9.37, 8.01, 7.39], [5.81, 7.0, 0.7], [5.97, 9.97, 9.54], [6.57, 7.75, 6.34], [0.33, 1.62, 3.25], [7.28, 5.61, 4.34], [6.54, 7.23, 9.07], [9.29, 0.4, 5.86]], "O": [[4.57, 1.93, 10.45], [5.03, 1.19, 2.13], [0.51, 10.51, 0.12], [8.51, 5.89, 1.83], [5.4, 3.37, 5.46], [6.48, 4.41, 9.78], [4.73, 4.75, 7.89], [4.44, 9.55, 3.42], [10.11, 6.19, 5.07], [5.88, 3.95, 1.83], [1.85, 6.74, 3.88], [0.27, 4.46, 3.18], [3.7, 4.79, 10.87], [9.39, 5.2, 9.84], [10.17, 2.5, 0.16], [7.99, 5.07, 7.09], [1.44, 7.19, 6.82], [3.55, 3.53, 3.39], [8.65, 3.13, 2.54], [3.93, 0.97, 5.05], [10.95, 7.72, 1.83], [9.17, 10.94, 2.86], [7.31, 1.22, 10.7], [6.58, 10.49, 6.93], [0.61, 5.08, 0.59], [3.97, 9.19, 6.55], [7.05, 9.21, 4.27], [2.64, 7.24, 1.13]], "Zr": [[3.0, 5.73, 7.16], [2.08, 5.9, 10.29], [5.73, 1.22, 6.06], [0.73, 7.87, 5.01], [5.47, 8.57, 7.93], [10.12, 8.92, 9.04], [1.28, 8.72, 0.61], [6.01, 5.21, 6.07], [8.32, 9.45, 6.0], [2.51, 10.9, 6.41], [5.08, 8.16, 4.88], [7.01, 8.47, 10.69], [0.5, 3.11, 4.86], [10.59, 0.81, 7.48], [7.31, 0.39, 8.75], [6.33, 5.8, 2.41], [0.51, 2.99, 1.66], [5.37, 0.12, 0.37], [9.14, 4.88, 3.72], [5.0, 2.87, 8.71], [5.13, 6.0, 9.92], [10.88, 10.86, 4.46], [4.41, 8.28, 1.71], [8.65, 1.68, 3.98]]}}, "density": {"method": "The volume that VASP's r²SCAN+rVV10 gave after the learned potential's quench.", "known_error": "It was 4% from the measured density (root mean square) in 45 oxide glasses and dense films.", "g_per_cm3": 5.23}, "thermal_conductivity": {"method": "Calculated by the harmonic theory of Allen and Feldman, in r²SCAN+rVV10 without spin, by our plane-wave PAW DFT code. That relaxed the cell's atoms again at its volume, to 0.003 eV/Å, and found its force constants by perturbation theory, at 500 eV and Γ. They were interpolated to 4×4×4 wavevectors, with the long-ranged forces of the Born charges. A mode's diffusivity sums its couplings to the others by the heat flux, and we gave that sum's delta function a Gaussian's standard deviation of 1.1 meV, which is four spacings of the lower half of the modes. The modes have Bose–Einstein statistics, and the structure is frozen at every temperature. Anharmonicity, the long free paths of sound waves, any electrons' heat and a film's interfaces are left out.", "known_error": "It usually reads low, and it failed its check on films. For about 55 bulk oxide glasses at room temperature, it gave a median 0.8 of the measured value, and 0.65 to 1.1 for eight in ten. About a quarter of those were measured as diffusivities, which we multiplied by our own heat capacities. For 19 oxide and nitride films the median was 0.8 too, but that range was 0.5 to 1.6, and it predicted the changes between one laboratory's films no better than assuming none. In–Zn and In–Ga–Zn oxides read 0.45 to 0.75, and no oxide of Hf or Zr could be checked. Other temperatures are nearly unchecked, and the cold values can be much lower still, as Si₃N₄'s was at 100 K.", "cautions": ["Some of these results are doubtful; see the notes after them."], "at_300_k_w_per_m_k": 0.914, "along_x_y_and_z_at_300_k_w_per_m_k": [0.901, 0.875, 0.965], "by_temperature_w_per_m_k": {"100 K": 0.449, "150 K": 0.635, "200 K": 0.765, "250 K": 0.853, "300 K": 0.914, "400 K": 0.987, "500 K": 1.03, "600 K": 1.05}, "notes_on_the_results": {"cautions": ["In this cell, the Bragg reflections are near or over our limit for a glass, so there may be some crystalline order."]}}, "dielectric_response": {"method": "Perturbation theory in r²SCAN+rVV10 by our DFT code, on a shifted 2×2×2 mesh, with the ions' part from the harmonic modes at Γ. One soft mode can dominate that part in a cell.", "known_error": "These weren't themselves checked against measurements. In 356 oxide cells both constants were a median 2% above those of a method in VASP, whose static constant erred by about 25% against measured oxides. That one was 1.6 to 1.8 times too high for five of nine films with much La or Zr, and only 0.4 to 0.6 of the four highest measured constants, those of Nb₂O₅, SrTa₂O₆, LaLuO₃ and a bismuth borate.", "electronic_dielectric_constant": 5.81, "static_dielectric_constant": 28.0, "mean_born_charges_e": {"La": 4.32, "Mg": 2.13, "N": -3.22, "O": -2.69, "Zr": 4.67}}, "notes_on_the_results": {"remarks": ["1 of the 6 melts showed Bragg peaks at first, and ended amorphous only when cooled again, faster."]}, "run_times": ["r²SCAN+rVV10 relaxation, perturbation theory with a field and Allen–Feldman sums in our DFT code (99 atoms): 600 s on 16 vCPUs (AMD EPYC)."]}